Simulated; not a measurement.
{"formula": "RbNa2CuO2", "space_group": "I4mm", "property": "relaxed structure and formation energy", "method": {"name": "r²SCAN", "program": "dft", "known_error": "On oxides and halides in our tests, it missed measured formation enthalpies by 0.07 eV per atom and volumes by 1% on average. Its competing phases and elements may have used any of our builds. Put on one zero, their energies agreed within 0.13 meV per atom in nine of ten, but about one magnetic run in fifty ended in another state."}, "notes": ["A learned potential took the relaxation's first steps, and DFT finished it. No distortion of lower symmetry was looked for, except any that an order of spins or orbitals brings, so the crystal may be unstable against one.", "The hull is built from a list of measured and predicted phases of these elements, in the same method. Most of those were relaxed by a learned potential and then loosely by DFT, which in a few left the potential's cell as it was.", "In our tests the cohesive energies of 22 transition metals missed by 0.4 eV per atom on average, and a compound carries its elements' errors in proportion.", "A label such as O1 counts that element's sites, in the structure's order.", "The formation energy is relative to bcc Rb, bcc Na, fcc Cu and O₂ molecules.", "r²SCAN binds monovalent Cu in oxides too weakly against divalent Cu and the metal, by about 0.1 eV for each Cu atom in our test against measurement. So it makes Cu₂O unstable against CuO and Cu, though the real one is stable.", "r²SCAN puts Cu's and Ag's filled d levels too high, so such a compound's gap is typically 0.8 to 1.5 eV too narrow, and can close."], "values": {"formation_energy_eV_per_atom": -1.22, "energy_above_hull_meV_per_atom": 0, "cohesive_energy_eV_per_atom": 3.3, "band_gap_eV": 2.04, "gap_is_direct": false, "least_direct_gap_eV": 2.39, "density_g_per_cm3": 3.65, "volume_Å3_per_atom": 17.22, "magnetic_order": "none", "dimensions_of_bonding": 3, "is_polar": true, "nearest_neighbours_Å": {"Cu–O": 1.78, "Na–O": 2.31, "Rb–O": 2.89}, "neighbours": {"Rb": "1 O at 2.89 Å [4 more O at 3.39 Å]", "Na": "4 O (2 at 2.31 and 2 at 2.45 Å) [NaO₄, with angles of 96, 131 and 149°]", "Cu": "2 O at 1.78 and 1.80 Å (180° apart)", "O1": "1 Cu at 1.78 Å, 4 Na at 2.31 Å and 1 Rb at 2.89 Å [OCuNa₄Rb octahedron, angles 74 to 106°]", "O2": "1 Cu at 1.80 Å and 4 Na at 2.45 Å [OCuNa₄ square pyramid]"}, "shortest_distances_of_other_pairs_Å": {"Na–Na": 3.15, "Rb–Na": 3.18, "Rb–Cu": 3.19, "Na–Cu": 3.28}, "lowest_mixture_of_other_formulas": [{"formula": "Na2O", "space_group": "Fm-3m", "share_of_atoms": 0.5, "formation_energy_eV_per_atom": -1.356, "structure_is_from": "the Materials Project"}, {"formula": "RbCuO", "space_group": "I4/mmm", "share_of_atoms": 0.5, "formation_energy_eV_per_atom": -1.06, "structure_is_from": "the Materials Project"}], "energy_above_that_mixture_meV_per_atom": -11}, "structure": {"cell": {"a": 4.454, "c": 10.416}, "sites": [["Rb", "2a", 0, 0, 0], ["Na", "4b", 0, 0.5, 0.2183], ["Cu", "2a", 0, 0, 0.4489], ["O", "2a", 0, 0, 0.2776], ["O", "2a", 0, 0, 0.6213]], "relaxed_in": "r²SCAN", "before_relaxation": {"source": "a calculated one, made by putting other elements into a structure from the Materials Project or the Crystallography Open Database and relaxing it with the learned potential PET-OMat", "space_group": "I4mm", "cell": {"a": 4.506, "c": 10.644}, "sites": [["Rb", "2a", 0, 0, 0], ["Na", "4b", 0, 0.5, 0.2174], ["Cu", "2a", 0, 0, 0.4447], ["O", "2a", 0, 0, 0.2746], ["O", "2a", 0, 0, 0.6155]]}}, "notes_on_the_results": {"notes": ["Through its 4 O, Na shares edges with 4 Na, and corners with 4 Na (Na–O–Na 131 to 149°). That count leaves out Rb and Cu.", "Another structure of this formula, one from Alexandria in space group Pnnm, lies 2 meV per atom below the crystal, which counts as a tie, and its volume is about 3% larger.", "No moments survive from a start with parallel spins.", "The band gap is indirect, from the zone-boundary point k = (0, 0, 1) to Γ. The least direct gap lies at Γ. Here k is in the reciprocal axes of the conventional cell."]}, "run_times": {"relaxation_and_ground_state": ["The learned potential PET-MAD, first guess at the structure, which DFT may not use (6 atoms): 9 s on 4 vCPUs (Intel Xeon).", "r²SCAN single point, 2 runs (6 atoms): 8 s (75 k-points, spin-polarised) and 13 s (400 k-points) on 4 vCPUs (Intel Xeon).", "r²SCAN relaxation (6 atoms, 75 k-points, 7 steps): 11 s on 4 vCPUs (Intel Xeon).", "r²SCAN single point with band energies, 2 runs (6 atoms, 75 k-points): 5 s (bands at 6 k-points) and 10 s (bands at 60 k-points) on 4 vCPUs (Intel Xeon).", "Together these used 3.7 vCPU-minutes."]}}